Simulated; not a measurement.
{"formula": "Pb2HgF6", "space_group": "Immm", "property": "spin–orbit splittings at the band edges", "method": {"name": "r²SCAN with spin–orbit coupling", "program": "dft", "known_error": "In our tests on 11 semiconductors with no atom heavier than tellurium, r²SCAN's split-off energies were typically 5% under the measured ones (in Carrier and Wei, arXiv:cond-mat/0403409), while its gaps are usually too narrow, and its spin splittings have had only one test against measurement (Sakano et al., arXiv:1205.3005)."}, "notes": ["The bands, and so the gap, were made self-consistent with spin–orbit coupling, with no atom moved.", "The crystal has an inversion, which with time reversal keeps every level twofold, so no band's spins are split.", "Coordinates of k are in the reciprocal axes of the conventional cell.", "The remaining notes are on the crystal's structure and ground state.", "Without spin–orbit coupling, the gap in r²SCAN of a halide of Tl or Pb is typically about 10% too narrow."], "values": {"r²SCAN_gap_without_the_coupling_eV": 3.18, "r²SCAN_gap_with_the_coupling_eV": 3.11, "valence_top_at": "zone-boundary point k = (0.5, 0.5, 0)", "conduction_bottom_at": "near k = (0, 0.36, 0.99)", "valence_spin_splitting_meV": 0, "valence_spin_splitting_coefficient_α_eV_Å": 0, "conduction_spin_splitting_meV": 0, "conduction_spin_splitting_coefficient_α_eV_Å": 0}, "structure": {"cell": {"a": 4.129, "b": 5.779, "c": 12.221}, "sites": [["Pb", "4i", 0, 0, 0.3372], ["Hg", "2a", 0, 0, 0], ["F", "4h", 0, 0.2595, 0.5], ["F", "8l", 0, 0.2432, 0.1577]], "relaxed_in": "r²SCAN", "starting_structure": "a calculated one from the Alexandria database"}, "ground_state": {"method": "r²SCAN", "program": "dft", "energy_above_hull_meV_per_atom": 0, "magnetic_order": "none"}, "notes_on_the_results": {"notes": ["Without the coupling, neither edge is a threefold level that lies clear of the other bands, so no split-off energy is given."]}, "run_times": {"this_property": ["r²SCAN+SOC single point with band energies (9 atoms, 64 k-points, with a search for the band edges over many further k-points): 7 s on 16 vCPUs (AMD EPYC)."]}}